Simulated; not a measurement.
{"formula": "Ba2Pd6CuSb", "space_group": "C2/m", "property": "relaxed structure and formation energy", "method": {"name": "r²SCAN", "program": "dft", "known_error": "On alloys and other crystals with few anions or none in our tests, it missed measured formation enthalpies by 0.05 eV per atom and volumes by 1.5% on average. Its competing phases and elements may have used any of our builds. Put on one zero, their energies agreed within 0.13 meV per atom in nine of ten, but about one magnetic run in fifty ended in another state."}, "notes": ["A learned potential took the relaxation's first steps, and DFT finished it. No distortion of lower symmetry was looked for, except any that an order of spins or orbitals brings, so the crystal may be unstable against one.", "The values with spin–orbit coupling rest on a further run, with no atom moved. All the others leave it out.", "The hull is built from a list of measured and predicted phases of these elements, in the same method. Most of those were relaxed by a learned potential and then loosely by DFT, which in a few left the potential's cell as it was.", "In our tests the cohesive energies of 22 transition metals missed by 0.4 eV per atom on average, and a compound carries its elements' errors in proportion.", "The states at the Fermi level are averaged over about 0.1 eV.", "A label such as Pd1 counts that element's sites, in the structure's order.", "The formation energy is relative to bcc Ba, fcc Pd (ferromagnetic in r²SCAN, unlike the real metal; the moments lower that metal by about 10 meV per Pd atom), fcc Cu and rhombohedral Sb.", "Our list of phases has no other structure of this formula, so none was compared."], "values": {"formation_energy_eV_per_atom": -0.514, "energy_above_hull_meV_per_atom": 75, "cohesive_energy_eV_per_atom": 4.03, "band_gap_eV": 0.0, "states_at_fermi_level_per_eV_per_atom": 0.34, "unenhanced_sommerfeld_coefficient_mJ_per_K2_per_mol_of_atoms": 0.8, "density_g_per_cm3": 8.11, "volume_Å3_per_atom": 22.48, "magnetic_order": "none", "formation_energy_with_spin_orbit_eV_per_atom": -0.51, "band_gap_with_spin_orbit_eV": 0.0, "states_at_fermi_level_with_spin_orbit_per_eV_per_atom": 0.34, "dimensions_of_bonding": 3, "is_polar": false, "nearest_neighbours_Å": {"Pd–Cu": 2.56, "Pd–Sb": 2.6, "Ba–Pd": 3.25}, "neighbours": {"Ba": "11 Pd at 3.25 to 3.61 Å, 2 Cu at 3.60 Å and 2 Sb at 3.75 Å [1 more Sb at 4.46 Å]", "Pd1": "1 Cu at 2.56 Å, 1 Sb at 2.66 Å, 4 Pd (2 at 2.67 and 2 at 2.77 Å) and 3 Ba (2 at 3.25 and 1 at 3.46 Å) [2 more Pd at 3.39 Å]", "Pd2": "1 Cu at 2.56 Å, 1 Sb at 2.60 Å, 4 Pd at 2.67 to 2.95 Å and 4 Ba at 3.30 to 3.61 Å", "Cu": "6 Pd at 2.56 Å and 4 Ba at 3.60 Å", "Sb": "6 Pd (4 at 2.60 and 2 at 2.66 Å) and 4 Ba at 3.75 Å [2 more Ba at 4.46 Å]"}, "lowest_mixture_of_other_formulas": [{"formula": "BaPd3Sb", "space_group": "I4_1md", "share_of_atoms": 0.5, "formation_energy_eV_per_atom": -0.74, "structure_is_by_analogy": true}, {"formula": "BaPd2", "space_group": "Fd-3m", "share_of_atoms": 0.3, "formation_energy_eV_per_atom": -0.648, "structure_is_from": "the Materials Project"}, {"formula": "PdCu", "space_group": "Pm-3m", "share_of_atoms": 0.2, "formation_energy_eV_per_atom": -0.124, "structure_is_from": "the Materials Project"}], "energy_above_that_mixture_meV_per_atom": 75}, "structure": {"cell": {"a": 12.544, "b": 5.665, "c": 8.582, "beta": 132.5}, "sites": [["Ba", "4i", 0.2638, 0, 0.7198], ["Pd", "4i", 0.2452, 0, 0.1038], ["Pd", "8j", 0.0199, 0.2396, 0.7676], ["Cu", "2a", 0, 0, 0], ["Sb", "2d", 0, 0.5, 0.5]], "relaxed_in": "r²SCAN", "before_relaxation": {"source": "a calculated one from the Alexandria database", "space_group": "C2/m", "cell": {"a": 12.731, "b": 5.748, "c": 8.67, "beta": 132.73}, "sites": [["Ba", "4i", 0.2637, 0, 0.7216], ["Pd", "4i", 0.2458, 0, 0.1029], ["Pd", "8j", 0.019, 0.2394, 0.7652], ["Cu", "2a", 0, 0, 0], ["Sb", "2d", 0, 0.5, 0.5]]}}, "notes_on_the_results": {"notes": ["No lower state came from starting with parallel spins."]}, "run_times": {"relaxation_and_ground_state": ["The learned potential PET-MAD, first guess at the structure, which DFT may not use (10 atoms): 12 s on 4 vCPUs (Intel Xeon).", "r²SCAN single point, 2 runs (10 atoms): 27 s (45 k-points, spin-polarised) and 32 s (160 k-points, light settings) on 4 vCPUs (Intel Xeon).", "r²SCAN single point, 3 runs (10 atoms): from 10 s (160 k-points, spin-polarised, light settings) to 21 s (384 k-points) on 16 vCPUs, summing to 50 s.", "r²SCAN relaxation (10 atoms, 180 k-points, 6 steps): 20 s on 16 vCPUs (Intel Xeon).", "r²SCAN single point with band energies (10 atoms, 240 k-points, bands at 300 k-points): 36 s on 16 vCPUs (Intel Xeon).", "r²SCAN single point with density of states (10 atoms, 100 k-points, 800-point k-mesh for the density of states): 9 s on 16 vCPUs (AMD EPYC).", "r²SCAN+SOC single point with density of states (10 atoms, 100 k-points, 800-point k-mesh for the density of states): 59 s on 16 vCPUs (Intel Xeon).", "Together these used 51 vCPU-minutes."]}}